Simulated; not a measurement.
{"subject": "A step of wet etching: the Si–N bond of Si(NHSiH₃)F₂–NHSiH₃, attacked in water by water, with 3 further water molecules", "context": "The cluster is a free molecule that stands for one site of silicon nitride, with no lattice to hold it. The etchant is met in rinses and every aqueous bath. Clusters and etchants are crossed systematically, so this needn't be a workable etch, and one step's rate isn't a film's etch rate.", "cluster_smiles": "F[Si:1](F)(N[SiH3])[NH:2][SiH3]", "etchant_smiles": "[OH2:3]", "numbered_atoms": "1 is the centre, 2 leaves it, and 3 or an atom like it attacks. Protons on N, O, S and halogens are free to move, so the names are of the starting forms.", "total_charge": 0, "method": {"search": "A learned potential (OrbMol-v2), with a correction for the solvent that we fitted to DFT, searched at random for the complexes, intermediates and saddles, with protons passing directly or by way of the other molecules. It kept only paths on which the named etchant breaks the named bond, though a water may bind the centre too, and which leave the cluster's other bonds whole. So an attack by another of the molecules, on another bond or on a capping group may be faster. Most of that search ran on a quicker network that we taught to copy the potential, which then refined the lowest. All structures are closed shells, so no path by way of radicals, or of the solid's own electrons and holes, was searched.", "structures_and_vibrations": "B3LYP-D4 in PySCF, in a C-PCM continuum of water with SMD's radii (but at least 2 Å for metals), then converged the lowest candidates, followed each saddle downhill to both its ends by relaxations in short steps, and gave the vibrations, by differences of its forces. Its basis is def2-SVP on H to F, and def2-TZVP on heavier atoms without the main groups' f functions, with diffuse functions on N, chalcogens and halogens. Every structure, vibration and energy here is from DFT or beyond. ", "energies": "Final energies are single points by PySCF, in the def2-TZVPD basis with density fitting, in SMD's continuum of water at 25 °C, with SMD18's radii for Br and I and at least 2 Å for each metal. Elements past Kr have def2's scalar-relativistic core potentials, and there is no other relativity, no spin–orbit coupling and no counterpoise correction. The second continuum is C-PCM, with 1.2 times the van der Waals radii (1.32 Å for H, and at least 2.4 Å for metals) and no surface tensions. The values in a vacuum are on the same structures. There most ions with two or more negative charges don't bind their last electrons, which only the basis holds in. CCSD(T) is a composite estimate of its basis limit in a vacuum, with ωB97M-V's solvation energy added: Hartree–Fock in quadruple zeta, MP2's correlation extrapolated from triple and quadruple zeta (both by PySCF), and Psi4's DLPNO-CCSD(T) less its local MP2 in triple zeta, with its normal cut-offs, but for a tight one on pairs and looser ones on triples. The bases are jun-cc-pV(n+d)Z for H, B to F and Al to Cl, cc-pwCVnZ for the d block, and aug-cc-pwCVnZ less its highest diffuse shell for the heavier p block, with core potentials from Cu on. The d block's outer cores and the heavier p block's d shells are correlated, and other cores are frozen. On 14 small reactions of ours, the local approximation was 0.014 eV (0.6% of their mean size) from canonical CCSD(T) on average, and at most 0.04 eV (3%), and bound every complex a little too weakly.", "charges_and_bond_orders": "Charges, Wiberg's bond orders (both in intrinsic atomic orbitals) and frontier levels are ωB97M-V's in SMD. Atoms are numbered by their lines in that point's own structure, and angles are in degrees.", "free_energies": "A free energy adds to each method's energy the zero-point and thermal terms of a rigid rotor and harmonic oscillator, with Grimme's free-rotor entropy for soft modes, at 1 mol/L. Each state is the lowest arrangement that was found for it, with no symmetry number or entropy of conformers, so values are for one bond. Changes of conformer and of hydrogen bonds, the moves of protons away from an intermediate's centre or within the reactants' and products' complexes, and a metal's uptake of water are all taken to be fast.", "barriers_and_rates": "The barrier is the largest rise in free energy along the path, from the separate reactants, their complex, or any intermediate that is reached before that rise's top. B3LYP-D4, with estimated thermal terms, judges which minima off the path are so reached. But where such a minimum seemed deep enough to raise the barrier, and its way in lay within about 30 kJ/mol of that top, ωB97M-V at 25 °C settles it for all methods. Every method's barrier is along the path that is lowest by ωB97M-V, which needn't be its own lowest. Rates are Eyring's, with no tunnelling or recrossing. The continuum is that of pure water at 25 °C at every temperature, which is a rough stand-in for a hot or concentrated bath, and its own entropy is counted in the energy. Bringing molecules together costs a gas's entropy here, so a barrier from the separate reactants probably grows too fast with temperature, by roughly 15 kJ/mol in 100 K, and these rates give no reliable activation energy."}, "known_errors": "These calculations missed their check against measurements, in every method. On 31 measured rates of molecules in water, ωB97M-V's barriers are 13 kJ/mol (17%) off on average, which is over a hundredfold in rate. It orders 49 of 53 clearly different pairs of molecules' rates rightly, but its differences are about as far off as the measured ones are large. Against 19 etch rates of Si, Ge and their compounds, each taken as one site's barrier, it's 27 kJ/mol (30%) off, and orders only 16 of 21 clear pairs rightly, so it doesn't predict selectivities. Its 22 activation energies are 30 kJ/mol (51%) too low on average. No molecule tested an oxidation, fluoride's attack on Si, or any bond of Si or Ge but Si–O, and nothing tested HfO₂, ZrO₂, a low-k film or any III–V compound but AlN. For Si–N bonds, ωB97M-V's barriers are 38 kJ/mol (40%) too low on average against six etch rates of silicon nitride, and they wrongly make it faster than silica in dilute HF. In our own tests, three new searches in place of the one, with an earlier and less thorough way of following them up, moved 102 barriers by 4 kJ/mol (6%) on average, 13 of them by over 10, and by at most 26. Converging and vibrating the structures again in a triple-zeta basis on every atom moved 21 smaller cases' barriers by 1.2 kJ/mol (1.4%) on average, and by at most 4. The forces leave out the grid's response. Adding it, on a finer grid, moved 34 structures' free energies by 0.3 kJ/mol on average (0.4% of a typical barrier), and by at most 3.", "separate_reactants": {"about": "The zero of every level is the cluster alone at 1 mol/L, and the etchant together with its waters at 13.8 mol/L, which is pure water's 55.3 shared among such clusters, each in the continuum.", "cluster": {"centre": "Si2", "centre's_charge": 1.96, "centre's_neighbours": [{"atoms": "Si2–N6", "group": "NH(Si), which leaves", "length_ang": 1.686, "bond_order": 0.83, "charge": -1.21, "hydrogen_bonds_accepted": 0}, {"atoms": "Si2–F1", "group": "F", "length_ang": 1.614, "bond_order": 0.62, "charge": -0.58, "hydrogen_bonds_accepted": 0, "angle_from_the_leaving_atom": 106}, {"atoms": "Si2–F3", "group": "F", "length_ang": 1.614, "bond_order": 0.62, "charge": -0.58, "hydrogen_bonds_accepted": 0, "angle_from_the_leaving_atom": 114}, {"atoms": "Si2–N4", "group": "NH(Si)", "length_ang": 1.686, "bond_order": 0.83, "charge": -1.21, "hydrogen_bonds_accepted": 0, "angle_from_the_leaving_atom": 114}], "highest_filled_eV": -10.273, "lowest_empty_eV": 0.793}, "etchant_with_its_waters": {"molecules": "4 H₂O", "highest_filled_eV": -11.552}}, "mechanism": "associative: the centre takes a new group, and the bond breaks afterwards", "lowest_path_found": [{"point": "the reactants' complex", "molecules": "Si₃H₈N₂F₂ + 4 H₂O", "free_energy_at_25_C_kJ_per_mol": {"ωB97M-V": 17.9, "PBE0-D3(BJ)": 15.5, "r²SCAN-D4": 15.3, "LC-ωPBE-D3(BJ)": 21.1, "ωB97M-V in C-PCM": 20.0}, "energy_without_thermal_terms_by_ωB97M-V_kJ_per_mol": -24.8, "centre": "Si2", "centre's_charge": 1.95, "centre's_neighbours": [{"atoms": "Si2–N6", "group": "NH(Si), which leaves", "length_ang": 1.683, "bond_order": 0.84, "charge": -1.21, "hydrogen_bonds_accepted": 0}, {"atoms": "Si2–F1", "group": "F", "length_ang": 1.617, "bond_order": 0.61, "charge": -0.59, "hydrogen_bonds_accepted": 0, "angle_from_the_leaving_atom": 114}, {"atoms": "Si2–F3", "group": "F", "length_ang": 1.617, "bond_order": 0.61, "charge": -0.59, "hydrogen_bonds_accepted": 0, "angle_from_the_leaving_atom": 107}, {"atoms": "Si2–N4", "group": "NH(Si)", "length_ang": 1.683, "bond_order": 0.84, "charge": -1.21, "hydrogen_bonds_accepted": 0, "angle_from_the_leaving_atom": 114}]}, {"point": "saddle 1", "what": "Between the two ends of its descents, Si2–O9 forms.", "unstable_mode_per_cm": "83i", "that_mode_mostly_changes": ["Si2–O9"], "free_energy_at_25_C_kJ_per_mol": {"ωB97M-V": 33.2, "PBE0-D3(BJ)": 37.9, "r²SCAN-D4": 31.0, "LC-ωPBE-D3(BJ)": 37.6, "ωB97M-V in C-PCM": 41.8}, "energy_without_thermal_terms_by_ωB97M-V_kJ_per_mol": -19.0, "centre": "Si2", "centre's_charge": 1.91, "centre's_neighbours": [{"atoms": "Si2–N6", "group": "NH(Si), which leaves", "length_ang": 1.7, "bond_order": 0.8, "charge": -1.2, "hydrogen_bonds_accepted": 0}, {"atoms": "Si2–F1", "group": "F", "length_ang": 1.645, "bond_order": 0.56, "charge": -0.6, "hydrogen_bonds_accepted": 0, "angle_from_the_leaving_atom": 99}, {"atoms": "Si2–F3", "group": "F", "length_ang": 1.62, "bond_order": 0.62, "charge": -0.58, "hydrogen_bonds_accepted": 0, "angle_from_the_leaving_atom": 114}, {"atoms": "Si2–N4", "group": "NH(Si)", "length_ang": 1.698, "bond_order": 0.8, "charge": -1.19, "hydrogen_bonds_accepted": 0, "angle_from_the_leaving_atom": 124}, {"atoms": "Si2–O9", "group": "OH₂", "length_ang": 2.439, "bond_order": 0.16, "charge": -0.73, "hydrogen_bonds_accepted": 1, "angle_from_the_leaving_atom": 81}]}, {"point": "intermediate 1", "what": "an adduct", "molecules": "Si₃H₁₀N₂OF₂ + 3 H₂O", "free_energy_at_25_C_kJ_per_mol": {"ωB97M-V": 19.8, "PBE0-D3(BJ)": 22.0, "r²SCAN-D4": 14.8, "LC-ωPBE-D3(BJ)": 19.5, "ωB97M-V in C-PCM": 25.8}, "energy_without_thermal_terms_by_ωB97M-V_kJ_per_mol": -34.2, "centre": "Si2", "centre's_charge": 1.87, "centre's_neighbours": [{"atoms": "Si2–N6", "group": "NH(Si), which leaves", "length_ang": 1.739, "bond_order": 0.73, "charge": -1.18, "hydrogen_bonds_accepted": 1}, {"atoms": "Si2–F1", "group": "F", "length_ang": 1.641, "bond_order": 0.59, "charge": -0.6, "hydrogen_bonds_accepted": 0, "angle_from_the_leaving_atom": 116}, {"atoms": "Si2–F3", "group": "F", "length_ang": 1.707, "bond_order": 0.48, "charge": -0.62, "hydrogen_bonds_accepted": 0, "angle_from_the_leaving_atom": 91}, {"atoms": "Si2–N4", "group": "NH(Si)", "length_ang": 1.718, "bond_order": 0.78, "charge": -1.19, "hydrogen_bonds_accepted": 0, "angle_from_the_leaving_atom": 124}, {"atoms": "Si2–O9", "group": "OH₂", "length_ang": 1.904, "bond_order": 0.4, "charge": -0.72, "hydrogen_bonds_accepted": 0, "angle_from_the_leaving_atom": 91}], "imaginary_modes_counted_as_real_per_cm": ["14i"]}, {"point": "saddle 2", "what": "Between the two ends of its descents, H21 moves from O10 to O8.", "unstable_mode_per_cm": "221i", "that_mode_mostly_changes": ["O8–H21", "O10–H21"], "free_energy_at_25_C_kJ_per_mol": {"ωB97M-V": 31.8, "PBE0-D3(BJ)": 29.3, "r²SCAN-D4": 19.2, "LC-ωPBE-D3(BJ)": 28.7, "ωB97M-V in C-PCM": 36.6}, "energy_without_thermal_terms_by_ωB97M-V_kJ_per_mol": -19.3, "note": "By ωB97M-V, with the thermal terms, it lies under a neighbouring minimum, and so is no barrier from that side.", "centre": "Si2", "centre's_charge": 1.88, "centre's_neighbours": [{"atoms": "Si2–N6", "group": "NH(Si), which leaves", "length_ang": 1.745, "bond_order": 0.72, "charge": -1.17, "hydrogen_bonds_accepted": 1}, {"atoms": "Si2–F1", "group": "F", "length_ang": 1.7, "bond_order": 0.5, "charge": -0.65, "hydrogen_bonds_accepted": 0, "angle_from_the_leaving_atom": 92}, {"atoms": "Si2–F3", "group": "F", "length_ang": 1.732, "bond_order": 0.45, "charge": -0.63, "hydrogen_bonds_accepted": 0, "angle_from_the_leaving_atom": 90}, {"atoms": "Si2–N4", "group": "NH(Si)", "length_ang": 1.724, "bond_order": 0.77, "charge": -1.19, "hydrogen_bonds_accepted": 0, "angle_from_the_leaving_atom": 125}, {"atoms": "Si2–O10", "group": "OH₂", "length_ang": 1.751, "bond_order": 0.54, "charge": -0.74, "hydrogen_bonds_accepted": 0, "angle_from_the_leaving_atom": 117}], "other_changing_bonds": [{"atoms": "O8–H21", "length_ang": 1.27, "bond_order": 0.36}, {"atoms": "O10–H21", "length_ang": 1.146, "bond_order": 0.47}]}, {"point": "intermediate 2", "what": "an adduct", "molecules": "Si₃H₉N₂OF₂⁻ + H₃O⁺ + 2 H₂O", "free_energy_at_25_C_kJ_per_mol": {"ωB97M-V": 33.3, "PBE0-D3(BJ)": 30.9, "r²SCAN-D4": 21.0, "LC-ωPBE-D3(BJ)": 32.6, "ωB97M-V in C-PCM": 44.0}, "energy_without_thermal_terms_by_ωB97M-V_kJ_per_mol": -32.6, "centre": "Si2", "centre's_charge": 1.86, "centre's_neighbours": [{"atoms": "Si2–N6", "group": "NH(Si), which leaves", "length_ang": 1.729, "bond_order": 0.76, "charge": -1.19, "hydrogen_bonds_accepted": 0}, {"atoms": "Si2–F1", "group": "F", "length_ang": 1.768, "bond_order": 0.41, "charge": -0.61, "hydrogen_bonds_accepted": 1, "angle_from_the_leaving_atom": 89}, {"atoms": "Si2–F3", "group": "F", "length_ang": 1.717, "bond_order": 0.49, "charge": -0.66, "hydrogen_bonds_accepted": 0, "angle_from_the_leaving_atom": 93}, {"atoms": "Si2–N4", "group": "NH(Si)", "length_ang": 1.757, "bond_order": 0.7, "charge": -1.17, "hydrogen_bonds_accepted": 1, "angle_from_the_leaving_atom": 124}, {"atoms": "Si2–O11", "group": "OH", "length_ang": 1.712, "bond_order": 0.63, "charge": -0.85, "hydrogen_bonds_accepted": 1, "angle_from_the_leaving_atom": 119}]}, {"point": "saddle 3", "what": "Between the two ends of its descents, H25 moves from O10 to N6.", "unstable_mode_per_cm": "630i", "that_mode_mostly_changes": ["N6–H25", "O10–H25"], "free_energy_at_25_C_kJ_per_mol": {"ωB97M-V": 31.4, "PBE0-D3(BJ)": 26.7, "r²SCAN-D4": 15.7, "LC-ωPBE-D3(BJ)": 28.6, "ωB97M-V in C-PCM": 39.5}, "energy_without_thermal_terms_by_ωB97M-V_kJ_per_mol": -26.4, "note": "By ωB97M-V, with the thermal terms, it lies under a neighbouring minimum, and so is no barrier from that side.", "centre": "Si2", "centre's_charge": 1.87, "centre's_neighbours": [{"atoms": "Si2–N6", "group": "NH(Si), which leaves", "length_ang": 1.804, "bond_order": 0.62, "charge": -1.1, "hydrogen_bonds_accepted": 1}, {"atoms": "Si2–F1", "group": "F", "length_ang": 1.722, "bond_order": 0.46, "charge": -0.63, "hydrogen_bonds_accepted": 0, "angle_from_the_leaving_atom": 89}, {"atoms": "Si2–F3", "group": "F", "length_ang": 1.752, "bond_order": 0.46, "charge": -0.63, "hydrogen_bonds_accepted": 1, "angle_from_the_leaving_atom": 89}, {"atoms": "Si2–N4", "group": "NH(Si)", "length_ang": 1.722, "bond_order": 0.78, "charge": -1.18, "hydrogen_bonds_accepted": 0, "angle_from_the_leaving_atom": 121}, {"atoms": "Si2–O11", "group": "OH", "length_ang": 1.688, "bond_order": 0.68, "charge": -0.88, "hydrogen_bonds_accepted": 1, "angle_from_the_leaving_atom": 116}], "other_changing_bonds": [{"atoms": "N6–H25", "length_ang": 1.398, "bond_order": 0.34}, {"atoms": "O10–H25", "length_ang": 1.148, "bond_order": 0.49}]}, {"point": "intermediate 3", "what": "an adduct", "molecules": "Si₃H₁₀N₂OF₂ + 3 H₂O", "free_energy_at_25_C_kJ_per_mol": {"ωB97M-V": -1.7, "PBE0-D3(BJ)": 1.0, "r²SCAN-D4": -6.3, "LC-ωPBE-D3(BJ)": -1.6, "ωB97M-V in C-PCM": 0.9}, "energy_without_thermal_terms_by_ωB97M-V_kJ_per_mol": -60.9, "centre": "Si2", "centre's_charge": 1.9, "centre's_neighbours": [{"atoms": "Si2–N6", "group": "NH₂(Si), which leaves", "length_ang": 2.017, "bond_order": 0.4, "charge": -0.94, "hydrogen_bonds_accepted": 0}, {"atoms": "Si2–F1", "group": "F", "length_ang": 1.696, "bond_order": 0.51, "charge": -0.62, "hydrogen_bonds_accepted": 0, "angle_from_the_leaving_atom": 177}, {"atoms": "Si2–F3", "group": "F", "length_ang": 1.643, "bond_order": 0.58, "charge": -0.6, "hydrogen_bonds_accepted": 0, "angle_from_the_leaving_atom": 86}, {"atoms": "Si2–N4", "group": "NH(Si)", "length_ang": 1.716, "bond_order": 0.78, "charge": -1.19, "hydrogen_bonds_accepted": 0, "angle_from_the_leaving_atom": 91}, {"atoms": "Si2–O10", "group": "OH", "length_ang": 1.658, "bond_order": 0.71, "charge": -0.89, "hydrogen_bonds_accepted": 1, "angle_from_the_leaving_atom": 85}]}, {"point": "saddle 4", "what": "Between the two ends of its descents, Si2–N6 breaks.", "unstable_mode_per_cm": "134i", "that_mode_mostly_changes": ["Si2–N6"], "free_energy_at_25_C_kJ_per_mol": {"ωB97M-V": 6.7, "PBE0-D3(BJ)": 11.2, "r²SCAN-D4": 1.1, "LC-ωPBE-D3(BJ)": 11.9, "ωB97M-V in C-PCM": 12.6}, "energy_without_thermal_terms_by_ωB97M-V_kJ_per_mol": -45.9, "centre": "Si2", "centre's_charge": 1.94, "centre's_neighbours": [{"atoms": "Si2–N6", "group": "NH₂(Si), which leaves", "length_ang": 2.484, "bond_order": 0.19, "charge": -0.98, "hydrogen_bonds_accepted": 0}, {"atoms": "Si2–F1", "group": "F", "length_ang": 1.621, "bond_order": 0.61, "charge": -0.58, "hydrogen_bonds_accepted": 0, "angle_from_the_leaving_atom": 79}, {"atoms": "Si2–F3", "group": "F", "length_ang": 1.648, "bond_order": 0.56, "charge": -0.61, "hydrogen_bonds_accepted": 0, "angle_from_the_leaving_atom": 174}, {"atoms": "Si2–N4", "group": "NH(Si)", "length_ang": 1.697, "bond_order": 0.81, "charge": -1.19, "hydrogen_bonds_accepted": 0, "angle_from_the_leaving_atom": 84}, {"atoms": "Si2–O8", "group": "OH", "length_ang": 1.629, "bond_order": 0.77, "charge": -0.91, "hydrogen_bonds_accepted": 1, "angle_from_the_leaving_atom": 84}]}, {"point": "the products' complex", "molecules": "Si₂H₆NO₂F₂⁻ + SiH₆N⁺ + 2 H₂O", "free_energy_at_25_C_kJ_per_mol": {"ωB97M-V": -25.1, "PBE0-D3(BJ)": -19.0, "r²SCAN-D4": -31.1, "LC-ωPBE-D3(BJ)": -24.2, "ωB97M-V in C-PCM": -21.5}, "energy_without_thermal_terms_by_ωB97M-V_kJ_per_mol": -86.4, "centre": "Si2", "centre's_charge": 1.9, "centre's_neighbours": [{"atoms": "Si2–N6", "group": "NH₃(Si), which leaves", "length_ang": 3.638, "bond_order": 0, "charge": -0.79, "hydrogen_bonds_accepted": 0}, {"atoms": "Si2–F1", "group": "F", "length_ang": 1.727, "bond_order": 0.45, "charge": -0.63, "hydrogen_bonds_accepted": 0}, {"atoms": "Si2–F3", "group": "F", "length_ang": 1.722, "bond_order": 0.49, "charge": -0.66, "hydrogen_bonds_accepted": 0}, {"atoms": "Si2–N4", "group": "NH(Si)", "length_ang": 1.742, "bond_order": 0.72, "charge": -1.18, "hydrogen_bonds_accepted": 1}, {"atoms": "Si2–O9", "group": "OH", "length_ang": 1.689, "bond_order": 0.67, "charge": -0.88, "hydrogen_bonds_accepted": 1}, {"atoms": "Si2–O10", "group": "OH", "length_ang": 1.69, "bond_order": 0.67, "charge": -0.88, "hydrogen_bonds_accepted": 1}]}], "barrier": {"at_25_C_kJ_per_mol": {"ωB97M-V": 33.3, "PBE0-D3(BJ)": 37.9, "r²SCAN-D4": 31.0, "LC-ωPBE-D3(BJ)": 37.6, "ωB97M-V in C-PCM": 44.0}, "range_over_the_methods_kJ_per_mol": 13.0, "that_range_as_percent_of_ωB97M-V's_barrier": 39, "by_ωB97M-V_it_runs": "from the separate reactants to intermediate 2", "its_parts_by_ωB97M-V_kJ_per_mol": {"energy_in_a_vacuum": -22.5, "the_continuum": -10.2, "zero_point_energy": 14.1, "thermal_enthalpy": -4.9, "minus_T_times_entropy": 56.8}, "the_same_rise_by_the_structures'_B3LYP-D4_kJ_per_mol": 36.0}, "rates": [{"celsius": 25, "barrier_by_ωB97M-V_kJ_per_mol": 33.3, "log10_of_the_rate_per_second_in_pure_water": {"ωB97M-V": 7.0, "PBE0-D3(BJ)": 6.2, "r²SCAN-D4": 7.4, "LC-ωPBE-D3(BJ)": 6.2, "ωB97M-V in C-PCM": 5.1}}, {"celsius": 80, "barrier_by_ωB97M-V_kJ_per_mol": 43.8, "log10_of_the_rate_per_second_in_pure_water": {"ωB97M-V": 6.4, "PBE0-D3(BJ)": 6.0, "r²SCAN-D4": 7.0, "LC-ωPBE-D3(BJ)": 6.0, "ωB97M-V in C-PCM": 4.8}}, {"celsius": 160, "barrier_by_ωB97M-V_kJ_per_mol": 59.1, "log10_of_the_rate_per_second_in_pure_water": {"ωB97M-V": 5.8, "PBE0-D3(BJ)": 5.8, "r²SCAN-D4": 6.6, "LC-ωPBE-D3(BJ)": 5.9, "ωB97M-V in C-PCM": 4.5}}], "net_reaction": {"about": "That bond's reaction with the neutral reagent, between separate molecules in the continuum with no explicit water, each at 1 mol/L but for water, which is pure. Against eight measured equilibria, ωB97M-V's net reactions are 28 kJ/mol (109%) too favourable for the four in which HF replaces a borate's OH, and 6 (47%) off on average for the rest.", "smiles": "F[Si](F)(N[SiH3])N[SiH3] + O >> N[SiH3] + O[Si](F)(F)N[SiH3]", "free_energy_at_25_C_kJ_per_mol": {"ωB97M-V": -32.8, "PBE0-D3(BJ)": -29.5, "r²SCAN-D4": -36.4, "LC-ωPBE-D3(BJ)": -27.0, "CCSD(T)": -32.8, "ωB97M-V in C-PCM": -38.8}, "energy_without_thermal_terms_by_ωB97M-V_kJ_per_mol": -14.2}, "other_saddles_or_held_points": {"about": "These are the structures' own B3LYP-D4 energies, with no thermal terms, above the reactants' complex. None is on the paths above.", "list": [{"between": ["intermediate 2", "an adduct"], "is_a_saddle": true, "energy_kJ_per_mol": 1.6, "changing_bonds_ang": ["N–H 1.41", "O–H 1.14"]}, {"between": ["intermediate 1", "an adduct"], "is_a_saddle": true, "energy_kJ_per_mol": 18.0, "changing_bonds_ang": ["N–H 1.70", "O–H 1.23", "O–H 1.58", "O–H 1.19", "O–H 1.03"]}, {"between": ["intermediate 3", "intermediate 1"], "is_a_saddle": true, "energy_kJ_per_mol": 18.3, "changing_bonds_ang": ["N–H 1.70", "O–H 1.03", "O–H 1.19", "O–H 1.24", "O–H 1.58"]}, {"between": ["intermediate 3", "an adduct"], "is_a_saddle": true, "energy_kJ_per_mol": 23.7, "changing_bonds_ang": ["N–H 1.72", "N–H 1.71", "O–H 1.21", "O–H 1.02", "O–H 1.20", "O–H 1.02"]}]}, "starts_in_the_search": 10737, "series": ["SiF–NHSiH₃, with F or NHSiH₃ on the centre, in which what changes is the number of NHSiH₃ groups on the centre", "Si(NHSiH₃)F₂–NHSiH₃ with each etchant"], "structures_ang": {"the separate cluster": ["F 1.047 -1.564 2.110", "Si 0.684 -1.222 0.575", "F 1.247 -2.531 -0.185", "N -0.971 -1.162 0.260", "Si -2.126 0.134 0.426", "N 1.510 0.198 0.194", "Si 1.306 1.330 -1.116", "H -1.381 -2.060 -0.014", "H -3.137 -0.185 1.464", "H -2.832 0.370 -0.856", "H -1.376 1.348 0.819", "H 2.313 0.393 0.799", "H 1.155 2.708 -0.588", "H 0.088 0.936 -1.858", "H 2.475 1.307 -2.031"], "the reactants' complex": ["F 2.034 2.388 1.083", "Si 1.214 1.644 -0.096", "F 1.616 2.558 -1.369", "N -0.415 1.734 0.316", "Si -1.282 2.748 1.429", "N 1.761 0.087 -0.422", "Si 2.930 -0.528 -1.550", "O -2.232 -0.330 -0.785", "O -0.647 -2.400 -1.620", "O 0.385 -2.159 0.925", "O -2.024 -1.218 1.816", "H -1.015 1.044 -0.163", "H -0.404 3.866 1.842", "H -1.705 1.992 2.638", "H -2.506 3.281 0.780", "H 1.305 -0.650 0.139", "H 2.274 -1.243 -2.677", "H 3.717 0.605 -2.089", "H 3.833 -1.489 -0.869", "H -1.721 -1.062 -1.213", "H -3.062 -0.254 -1.279", "H -0.177 -2.417 -0.751", "H 0.028 -2.155 -2.270", "H -0.444 -1.862 1.377", "H 0.736 -2.890 1.455", "H -2.224 -0.828 0.931", "H -1.975 -0.463 2.422"], "saddle 1": ["F 0.472 -2.759 0.637", "Si 0.227 -1.156 0.919", "F 1.204 -0.993 2.201", "N 0.860 -0.520 -0.522", "Si 1.473 -1.391 -1.894", "N -1.427 -1.194 1.307", "Si -2.477 -2.578 1.357", "O 2.040 2.618 0.605", "O -0.095 1.210 1.412", "O 0.864 2.787 -1.871", "O -1.574 2.073 -0.779", "H 0.832 0.489 -0.651", "H 0.465 -2.319 -2.468", "H 1.832 -0.375 -2.914", "H 2.678 -2.191 -1.560", "H -1.884 -0.301 1.482", "H -2.579 -3.257 0.039", "H -3.819 -2.086 1.751", "H -2.018 -3.586 2.345", "H 2.831 2.059 0.566", "H -1.957 1.277 -1.179", "H -0.337 1.377 2.336", "H 1.725 2.688 -0.331", "H 1.153 2.108 -2.500", "H -0.044 2.512 -1.592", "H 0.730 1.745 1.240", "H -1.175 1.760 0.065"], "intermediate 1": ["F -2.277 -1.244 -0.354", "Si -0.962 -0.480 0.264", "F -1.919 0.320 1.430", "N -0.028 -1.251 1.481", "Si -0.058 -0.917 3.178", "N -0.544 1.031 -0.489", "Si -1.326 2.554 -0.177", "O 2.228 1.345 0.461", "O 0.029 -1.445 -1.045", "O 2.611 -1.015 -0.881", "O -0.819 -1.227 -3.536", "H 0.669 -1.932 1.186", "H -1.337 -1.297 3.833", "H 1.029 -1.721 3.794", "H 0.194 0.515 3.485", "H -0.100 0.971 -1.405", "H -0.788 3.518 -1.171", "H -1.015 3.060 1.182", "H -2.803 2.510 -0.331", "H 1.265 1.311 0.263", "H 2.289 1.235 1.422", "H -0.297 -1.372 -1.992", "H 1.030 -1.302 -1.048", "H 2.615 -0.153 -0.395", "H 3.050 -0.838 -1.727", "H -1.184 -0.342 -3.695", "H -1.552 -1.834 -3.729"], "saddle 2": ["F 1.134 -0.875 -1.051", "Si -0.297 -0.729 -0.146", "F -1.629 -0.523 0.943", "N -0.814 -2.335 -0.500", "Si -2.193 -3.163 0.125", "N -0.793 0.699 -1.018", "Si -2.394 1.379 -0.987", "O 3.123 -0.154 1.325", "O 3.392 2.124 0.073", "O 0.732 -0.486 1.250", "O 0.780 2.867 0.098", "H -0.225 -2.866 -1.140", "H -2.157 -3.343 1.600", "H -2.208 -4.516 -0.494", "H -3.481 -2.499 -0.206", "H 0.237 2.105 -0.222", "H -3.474 0.378 -1.181", "H -2.469 2.357 -2.103", "H -2.658 2.103 0.280", "H 3.306 0.698 0.809", "H 1.870 -0.353 1.268", "H 3.594 -0.868 0.864", "H 3.663 2.040 -0.854", "H 0.313 -0.307 2.106", "H -0.296 0.840 -1.898", "H 0.499 3.006 1.015", "H 2.445 2.425 0.045"], "intermediate 2": ["F -0.658 0.098 0.822", "Si 0.143 -1.247 0.001", "F 0.986 -2.526 -0.777", "N -0.077 -0.391 -1.518", "Si -1.361 0.742 -1.827", "N -1.033 -2.317 0.679", "Si -2.323 -1.936 1.759", "O 0.195 2.550 1.575", "O 2.131 1.443 -1.774", "O 2.413 1.528 0.769", "O 1.539 -0.862 0.915", "H 0.162 -0.961 -2.330", "H -2.688 0.292 -1.337", "H -1.077 2.071 -1.236", "H -1.448 0.904 -3.303", "H -0.935 -3.300 0.432", "H -3.019 -3.214 2.072", "H -3.330 -1.006 1.186", "H -1.866 -1.349 3.046", "H 2.403 1.604 -0.256", "H -0.163 3.237 0.991", "H 2.874 1.031 -2.244", "H 1.416 0.753 -1.749", "H 1.607 2.068 1.100", "H 2.119 0.549 0.915", "H 2.267 -1.484 0.765", "H -0.278 1.725 1.325"], "saddle 3": ["F -0.102 1.797 0.119", "Si -0.618 0.211 0.548", "F -1.068 -1.434 0.954", "N -2.195 0.788 0.929", "Si -2.763 2.419 0.889", "N -0.201 -0.348 -1.116", "Si -0.107 0.804 -2.456", "O 0.830 -3.410 0.597", "O 3.200 0.047 0.706", "O 2.000 -1.611 -0.935", "O 0.638 0.154 1.674", "H -2.867 0.091 1.245", "H -2.009 3.326 1.794", "H -4.179 2.397 1.345", "H -2.731 3.023 -0.468", "H -0.781 -1.154 -1.369", "H 1.162 1.558 -2.378", "H -0.104 -0.009 -3.699", "H -1.261 1.729 -2.502", "H 0.094 -2.804 0.831", "H 1.259 -3.627 1.439", "H 3.496 0.872 0.292", "H 1.715 -2.381 -0.353", "H 2.592 -1.023 -0.366", "H 1.026 -1.012 -1.045", "H 2.327 0.255 1.120", "H 0.648 -0.657 2.204"], "intermediate 3": ["F -2.168 -0.121 0.495", "Si -0.597 -0.703 0.756", "F -1.028 -2.214 0.274", "N -0.668 -0.312 2.425", "Si -1.989 0.466 3.239", "N 1.262 -1.455 0.983", "Si 2.620 -0.262 1.030", "O 1.135 -0.774 -2.777", "O -1.292 2.069 -1.842", "O 0.082 0.235 -0.431", "O -0.322 1.075 -4.207", "H 0.110 -0.554 3.035", "H -1.574 0.624 4.657", "H -3.243 -0.329 3.212", "H -2.290 1.812 2.689", "H 1.280 -2.068 1.808", "H 2.152 0.944 1.738", "H 3.027 0.018 -0.357", "H 3.732 -0.893 1.778", "H 0.250 0.385 -3.786", "H 1.411 -2.096 0.193", "H -0.503 0.906 -0.875", "H -2.255 1.956 -1.830", "H 0.792 -0.493 -1.897", "H 0.791 -1.671 -2.906", "H -1.008 1.781 -2.746", "H 0.292 1.673 -4.660"], "saddle 4": ["F -0.601 1.810 1.172", "Si 0.364 0.521 1.354", "F 0.543 0.682 2.984", "N 2.001 0.650 0.928", "Si 3.356 0.912 1.993", "N -0.012 0.503 -1.101", "Si -0.012 2.089 -1.867", "O -0.475 -0.874 1.312", "O -3.134 -0.556 0.413", "O -0.122 -2.639 -0.624", "O -2.492 -2.018 -1.828", "H 2.252 0.559 -0.054", "H 3.232 2.186 2.744", "H 4.563 0.968 1.134", "H 3.513 -0.184 2.982", "H 0.664 -0.152 -1.503", "H 1.147 2.858 -1.359", "H 0.097 1.993 -3.345", "H -1.280 2.762 -1.516", "H -0.301 -1.551 0.593", "H -0.165 -3.556 -0.313", "H -2.815 -1.461 -1.077", "H -3.781 -0.982 0.994", "H -2.270 -0.662 0.868", "H -0.958 -2.496 -1.139", "H -0.923 0.042 -1.172", "H -2.391 -1.405 -2.573"], "the products' complex": ["F -0.439 -0.337 0.143", "Si 0.297 0.986 -0.686", "F 1.066 2.301 -1.491", "N -1.233 1.350 -1.437", "Si -2.771 0.725 -0.930", "N 1.184 -0.581 2.475", "Si -0.426 -1.362 2.855", "O 2.439 -1.941 0.364", "O 1.364 -0.120 -1.387", "O 0.723 1.607 0.826", "O -0.901 0.055 -4.077", "H -0.981 0.456 -3.183", "H -3.810 1.471 -1.689", "H -2.920 -0.717 -1.246", "H -3.052 0.910 0.518", "H 3.405 -1.875 0.323", "H -0.261 -1.910 4.218", "H -0.646 -2.439 1.879", "H -1.449 -0.305 2.830", "H 1.761 -0.415 3.309", "H -1.271 2.247 -1.922", "H 2.009 0.287 -1.983", "H -0.267 -0.668 -3.959", "H 1.751 -1.159 1.802", "H 2.107 -1.317 -0.328", "H 1.056 0.340 1.983", "H 1.265 2.409 0.794"]}, "run_times": ["search by a learned potential (OrbMol-v2) plus a model of solvation (27 atoms): 688 s on 32 vCPUs (Intel Xeon).", "convergence of saddles, with the descents to their ends, by B3LYP-D4 in C-PCM water, in PySCF, 8 runs (27 atoms): 448 to 1,525 s each on 8 vCPUs (AMD EPYC, Intel Xeon).", "relaxation of the lowest candidates by B3LYP-D4 in C-PCM water, in PySCF, 5 runs (27 atoms): 299 to 581 s each on 8 vCPUs (AMD EPYC, Intel Xeon).", "vibrations by B3LYP-D4 in C-PCM water, in PySCF, 10 runs (15 to 27 atoms): 170 to 1,716 s each on 16 vCPUs (AMD EPYC, Intel Xeon).", "search by a learned potential (OrbMol-v2) plus a model of solvation, 3 runs (11 to 15 atoms): 67 to 287 s each on 16 vCPUs (AMD EPYC, Intel Xeon).", "relaxation of the lowest candidates by B3LYP-D4 in C-PCM water, in PySCF, 5 runs (3 to 15 atoms): 17 to 218 s each on 4 vCPUs (AMD EPYC).", "vibrations by B3LYP-D4 in C-PCM water, in PySCF, 4 runs (3 to 12 atoms): 7 to 235 s each on 4 vCPUs (AMD EPYC, Intel Xeon).", "search by a learned potential (OrbMol-v2) plus a model of solvation, 2 runs (3 to 7 atoms): 10 to 22 s each on 4 vCPUs (AMD EPYC).", "def2-TZVPD single points in PySCF, in four functionals in SMD water, and in ωB97M-V also in C-PCM and a vacuum, 14 runs (3 to 27 atoms): 18 to 1,196 s each on 4 vCPUs (AMD EPYC, Intel Xeon)."]}